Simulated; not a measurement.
{"formula": "YPd4Cu3", "space_group": "P4/mmm", "property": "electric field gradients and quadrupole couplings", "method": {"name": "r²SCAN", "program": "our DFT code", "known_error": "In our tests on 74 crystals, 83 quadrupole couplings of various elements lay typically 10% from the measured ones, and within 25% four times in five, though small ones can be far off."}, "notes": ["The gradients are for atoms at rest. Vzz is the tensor's principal value of largest size. A coupling is the size of eQVzz/h, for the isotope's tabulated quadrupole moment Q (Stone, IAEA, INDC(NDS)-0833, 2021). A site's number counts its element's sites in the structure's order.", "The gradient at Pd is what is left of large parts that cancel. In our repeats of gradients over 0.3 × 10²¹ V/m² that passed our other checks, our DFT code's and VASP's sizes differed by over a quarter at 3 of 36 sites of Pd and 12 of 55 of Pt."], "caution": "Some of these results are doubtful; see the notes after them.", "structure": {"cell": {"a": 4.139, "c": 6.987}, "sites": [["Y", "1a", 0, 0, 0], ["Pd", "4i", 0, 0.5, 0.2747], ["Cu", "1b", 0, 0, 0.5], ["Cu", "1c", 0.5, 0.5, 0], ["Cu", "1d", 0.5, 0.5, 0.5]], "relaxed_in": "r²SCAN", "starting_structure": "a calculated one from the Alexandria database"}, "values": {"sites": {"Y": {"Vzz_1e21_V_per_m2": -1.24, "asymmetry": 0.0}, "Pd": {"Vzz_1e21_V_per_m2": 6.27, "asymmetry": 0.88, "isotope": "105Pd", "quadrupole_coupling_size_MHz": 100, "highest_NQR_line_MHz": 27.0}, "Cu1": {"Vzz_1e21_V_per_m2": 0.2, "asymmetry": 0.0, "Vzz_axis": "along c", "isotope": "63Cu", "quadrupole_coupling_size_MHz": 1.04, "highest_NQR_line_MHz": 0.521}, "Cu2": {"Vzz_1e21_V_per_m2": -4.79, "asymmetry": 0.0, "Vzz_axis": "along c", "isotope": "63Cu", "quadrupole_coupling_size_MHz": 25.5, "highest_NQR_line_MHz": 12.7}, "Cu3": {"Vzz_1e21_V_per_m2": -0.55, "asymmetry": 0.0, "Vzz_axis": "along c", "isotope": "63Cu", "quadrupole_coupling_size_MHz": 2.95, "highest_NQR_line_MHz": 1.48}}}, "ground_state": {"method": "r²SCAN", "program": "our DFT code", "energy_above_hull_meV_per_atom": 86, "magnetic_order": "none"}, "notes_on_the_results": {"notes": ["At Cu3, a coarser mesh of k-points changes the gradient by 10%.", "By Löwdin's projections, Cu1's d orbitals hold 9.80 electrons, and dxy + dx²−y² − (dxz + dyz)/2 − dz² is +0.02, with z along the axis of Vzz; Cu2's d orbitals hold 9.76 electrons, and dxy + dx²−y² − (dxz + dyz)/2 − dz² is −0.02, with z along the axis of Vzz; Cu3's d orbitals hold 9.78 electrons, and dxy + dx²−y² − (dxz + dyz)/2 − dz² is +0.01, with z along the axis of Vzz. These counts move charge from anions to cations, so they compare only between sites with like neighbours, and to about 0.03 electron. A positive imbalance makes Vzz more positive, but uneven p orbitals, which aren't counted, often outweigh it.", "At Y and Pd, a coarser mesh of k-points may change the gradient by up to a quarter, or by 0.04 × 10²¹ V/m² where it is small.", "Where the asymmetry is near 1, Vzz's sign and axis say little."]}, "run_times": {"this_property": ["Our DFT code, r²SCAN single point with electric field gradients (8 atoms, 3,136 k-points): 10 s on 16 vCPUs (AMD EPYC).", "Our DFT code, r²SCAN single point with electric field gradients (8 atoms, 1,536 k-points): 51 s on 4 vCPUs (Intel Xeon).", "Our DFT code, r²SCAN single point (8 atoms, 720 k-points): 42 s on 4 vCPUs (Intel Xeon).", "Together these used 8.9 vCPU-minutes."]}}